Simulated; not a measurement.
{"material": "rock-salt MgO with 4 Be for Mg in 16 formula units, with its cations in a quasi-random order, as a (111) film clamped to the lattice of NbN", "wanted": "its permittivity, soft modes and gap, as a capacitor's dielectric", "series": ["rock-salt MgO with n times 1 Be for Mg, with its cations in a quasi-random order, as a (111) film clamped to the lattice of NbN: the share changes", "rock-salt MgO with 4 Be for Mg in 16 formula units, with its cations in a quasi-random order, as a (hkl) film clamped to the lattice of NbN: the film's plane changes", "rock-salt MgO with 4 Be for Mg in 16 formula units, with its cations in a quasi-random order, as a (111) film clamped to the lattice of an electrode: the electrode changes"], "method": "Plane-wave PAW DFT in VASP 6.6.1 (a patched build, r10), at 0 K and without spin, in a neutral periodic cell, Mg₁₂Be₄O₁₆. It has a cutoff of 600 eV, mostly the GW potentials, a correction for Pulay stress, and 16 k-points, moved a quarter of a step off Γ. Its cations' order is the one in that cell whose pair correlations are nearest to a random alloy's. The learned potential PET-MAD searched for distortions from 33 shaken starts, and PBEsol relaxed its lowest minimum. As each Be can leave its site in many ways, the stress-free cell at first had three searches, of which a later one replaced the first only if PBEsol put it 3 meV per formula unit lower. As the cell repeats, its added Be atoms form endless rows of sites under 4 Å apart. Each functional relaxed the atoms and the lattice itself, and went on downhill wherever a vibration at Γ was unstable, alone or with a strain, whose stiffness was taken from the learned potential. So only distortions with this cell's period were tried. PBEsol then relaxed the cell again from the lowest minimum of at least eight more searches, each four times as long as the first and from another seed. None ended in another form of this phase that was clearly lower. Lower forms may remain. The film is a bulk cell with no surfaces, which can stretch and shear out of its plane. Its strain is counted from the stress-free cell's lattice in the same functional, with the shear that its dopants' order gives it, and is positive in tension. The electrode gives only its lattice, which is relaxed in that functional without spin. The misfit is between the two crystals' lattices, each averaged to its ideal phase's symmetry. Force constants are by central differences: along all 93 directions in PBEsol, and along the soft and polar ones (21 in r²SCAN+rVV10 and 12 in the LDA) in the others, with PBEsol's between the rest. Optical permittivities and Born charges are by perturbation theory, which VASP doesn't have for meta-GGAs. So each permittivity that is labelled r²SCAN+rVV10 has that functional's structure and forces, but PBEsol's optical part and Born charges on that structure. For fields of 1 MV/cm, the atoms are relaxed at fixed strain under the field's forces on their zero-field Born charges, with the symmetry that the field leaves. Gaps are on a finer mesh through Γ. A hybrid's is for the r²SCAN+rVV10 structure, as PBEsol's gap there plus the hybrid's change from it on a coarse mesh. The dielectric-dependent hybrid is PBE0 with its share of exact exchange set to 1 over PBEsol's mean optical permittivity there.", "definitions": "Permittivities are relative and at fixed strain, for one domain with classical ions at 0 K, and have no part from moving walls, hopping defects or carriers. a, b and c are the conventional axes of the ideal rock-salt structure, as this cell deforms them. Where it shears them, values along a, b and c are along the three perpendicular directions that lie nearest to them. A mean is a third of the trace. A numerical range is for every force constant being 0.1 eV/Å² stiffer or softer, and a permittivity is given as over a value where a direction that carries a dipole is too flat to resolve. The permittivity between two fields is the change in electric displacement over the change in field, each applied to the relaxed cell. An axis's soft mode is the lowest transverse vibration that gives at least a tenth of the ions' permittivity along it, or else the one that gives most. Where several give about a tenth, a slight change in the forces can change which that is. Even with no strain, a film's plane can split equal vibrations, and so their share. A negative frequency is an imaginary one. A polar distortion is one that allows a polarisation which the ions on their ideal sites wouldn't, and may be only a dopant's off-centring. Shifts are from the nearest ideal sites, less the anions' mean shift. Their polarisation has no part from the electrons, and includes that of the atoms that move around a dopant or vacancy, which isn't ferroelectricity. Space groups hold within 0.012 Å, and coordinations are Hoppe's effective ones. A cell's framework is the bonds of the cations on Mg's sites, up to 1.3 times each one's mean length. The cell counts as its phase while it keeps most of the ideal framework's bonds, gains few others, and keeps roughly its shape, so it may be tilted, distorted, or rebuilt around a dopant.", "known_errors": ["Against measurements, where the first method is judged by marks that were set beforehand. In these checks alone, a cell with any polar distortion counts as having a 1/ε of 0, since none of the measured crystals is ferroelectric.", "1/ε of rock-salt oxides at room temperature, in r²SCAN+rVV10, PBEsol and the LDA: 4 values are off by a mean 20%, 32% and 29%, or with signs −18%, −32% and −27% (mark 20%). That passes.", "1/ε between undoped oxides or their axes, in r²SCAN+rVV10, PBEsol and the LDA: 20 changes are off by 23%, 24% and 26% of their mean size (mark 50%); the sign is right in 20, 20 and 20 of 20 (mark 80%). That passes. Scored again afterwards, with each polar cell's own permittivity: 20 changes are off by 24%, 26% and 26% of their mean size; the sign is right in 20, 19 and 20 of 20.", "1/ε with doping or alloying, in rutile, perovskites and MgO, where Al in rutile has only a sign, in r²SCAN+rVV10, PBEsol and the LDA: 7 changes are off by 132%, 122% and 136% of their mean size (mark 50%); the sign is right in 8, 5 and 7 of 10 (mark 80%). That misses. Scored again afterwards, with each polar cell's own permittivity: 7 changes are off by 62%, 72% and 63% of their mean size; the sign is right in 8, 6 and 7 of 10.", "Anatase's soft mode under strain, with no measurement on strained rutile, in r²SCAN+rVV10, PBEsol and the LDA: 3 changes are off by 113%, 121% and 62% of their mean size (mark 50%); the sign is right in 3, 3 and 3 of 3 (mark 100%). That misses.", "The permittivity in a field has no check against measurements for such oxides.", "Undoped oxides' soft modes at room temperature, in r²SCAN+rVV10, PBEsol and the LDA: 11 values are off by a mean 17%, 27% and 15%, or with signs −14%, −27% and −9% (mark 15%). That misses.", "Lattice constants from rutile to RuO₂, IrO₂ and SnO₂, in r²SCAN+rVV10, PBEsol and the LDA: 6 changes are off by 10%, 17% and 16% of their mean size (mark 20%); the sign is right in 6, 6 and 6 of 6 (mark 100%). That passes.", "Undoped oxides' lattice constants at room temperature, in r²SCAN+rVV10, PBEsol and the LDA: 12 values are off by a mean 0.2%, 0.3% and 1.2%, or with signs −0.2%, −0.3% and −1.2% (mark 0.5%). That passes.", "Undoped oxides' optical permittivity, which for the first method is PBEsol's on its structure, in r²SCAN+rVV10, PBEsol and the LDA: 7 values are off by a mean 15%, 16% and 15%, or with signs 15%, 16% and 15% (mark 10%). That misses.", "Undoped oxides' gaps, mostly optical ones, in HSE06, the dielectric-dependent hybrid, r²SCAN+rVV10, PBEsol and the LDA: 18 values are off by a mean 8%, 6%, 29%, 42% and 40%, or with signs −2.6%, 3.0%, −29%, −42% and −40% (mark 10%); 11 changes are off by 38%, 20%, 38%, 48% and 43% of their mean size (mark 50%); the sign is right in 10, 11, 10, 9 and 10 of 11 (mark 80%). That passes.", "Measured films of about Mg₁₃Be₃O₁₆ have a permittivity of 18 (Lee and others), nearly twice MgO's, which this method misses: r²SCAN+rVV10 gives about 9.6, against MgO's 9.5.", "A finer k-mesh moved a soft mode's force constant by up to 0.1 eV/Å² in rutile, anatase and SrTiO₃, which is about 3% of a permittivity of 100, and 30% of one of 1,000. Equivalent axes can differ by as much. Four cases were repeated whole on finer meshes, which moved their gaps by under 1%.", "In the first 63 repeats in Quantum ESPRESSO, with other potentials, PBEsol's 1/ε differed by a median 3%. Soft crystals differed more: KTaO₃'s permittivity was about 330 here and 2,500 there, and BaO's 109 and 75.", "A doped cell is one arrangement, and not an average over them. So the arrangement, and the cell's shape, can decide the sign of a change, and of a trend with the share.", "The learned potential slightly favours polar forms. Of the first 135 cells that were searched again from another seed, two ended lower, by 1 and 4 meV per formula unit. "], "doubts": ["Some of these results are doubtful; see the notes after them."], "static_permittivity_normal_to_the_film": {"r²SCAN+rVV10": 11.3, "PBEsol": 13.8, "LDA": 12.4}, "static_permittivity_along_a_b_c": {"r²SCAN+rVV10": [18.0, 6.22, 8.2], "PBEsol": [24.3, 6.53, 7.92], "LDA": [23.2, 6.16, 7.14]}, "mean_static_permittivity": {"r²SCAN+rVV10": 10.8, "PBEsol": 12.9, "LDA": 12.2}, "principal_static_permittivities": {"r²SCAN+rVV10": [6.11, 8.24, 18.0], "PBEsol": [6.26, 8.11, 24.4], "LDA": [6.04, 7.23, 23.2]}, "optical_permittivity_along_a_b_c": {"PBEsol on the r²SCAN+rVV10 structure": [3.12, 3.0, 3.03], "PBEsol": [3.13, 3.02, 3.05], "LDA": [3.08, 2.98, 3.0]}, "normal to the film": {"static_permittivity's_numerical_range": {"r²SCAN+rVV10": [11.0, 11.6], "PBEsol": [13.3, 14.3], "LDA": [12.0, 12.8]}, "permittivity_between_fields_of_±1_MV_per_cm": {"r²SCAN+rVV10": 11.4, "PBEsol": 13.8, "LDA": 12.4}, "polarisation_gained_in_each_field_uC_per_cm2": {"r²SCAN+rVV10": [0.92, 0.92], "PBEsol": [1.11, 1.15], "LDA": [0.99, 1.04]}, "energy_stored_in_each_field_J_per_cm3": {"r²SCAN+rVV10": [0.46, 0.46], "PBEsol": [0.55, 0.58], "LDA": [0.49, 0.52]}}, "soft_mode_along_a_b_c_per_cm": {"r²SCAN+rVV10": [161, 656, 180], "PBEsol": [125, 638, 173], "LDA": [128, 656, 239]}, "its_share_of_the_ions'_permittivity": {"r²SCAN+rVV10": [0.12, 0.13, 0.15], "PBEsol": [0.4, 0.12, 0.1], "LDA": [0.39, 0.12, 0.08]}, "the_cell's_lowest_and_highest_optical_vibration_per_cm": {"PBEsol": [102, 910]}, "gap_eV": {"r²SCAN+rVV10": 4.36, "PBEsol": 3.52, "LDA": 3.7, "HSE06": 5.39, "dielectric-dependent hybrid": 6.88}, "dielectric-dependent_hybrid's_share_of_exact_exchange": 0.328, "space_group": {"r²SCAN+rVV10": "P1, whose arrangement is itself polar", "PBEsol": "P1, whose arrangement is itself polar", "LDA": "P1, whose arrangement is itself polar"}, "a_b_c_A": {"r²SCAN+rVV10": [4.513, 4.236, 4.252], "PBEsol": [4.46, 4.255, 4.272], "LDA": [4.426, 4.226, 4.228]}, "angles_deg": {"r²SCAN+rVV10": [96.2, 92.1, 89.0], "PBEsol": [94.9, 91.9, 88.9], "LDA": [95.2, 92.2, 89.2]}, "volume_per_formula_unit_A3": {"r²SCAN+rVV10": 20.19, "PBEsol": 20.18, "LDA": 19.67}, "mean_polar_shift_of_Mg_along_a_b_c_A": {"r²SCAN+rVV10": [0.186, -0.099, 0.095], "PBEsol": [0.127, -0.099, 0.092], "LDA": [0.129, -0.098, 0.092]}, "polarisation_of_the_ions'_shifts_by_formal_charges_uC_per_cm2": {"r²SCAN+rVV10": 33.9, "PBEsol": 26.0, "LDA": 26.8}, "as_a_film": {"normal_along_a_b_c": [0.53, 0.59, 0.6], "electrode's_a_A": {"r²SCAN+rVV10": [4.405], "PBEsol": [4.381], "LDA": [4.358]}, "strain_of_a_that_sets_the_plane_percent": {"r²SCAN+rVV10": [5.99], "PBEsol": [4.94], "LDA": [5.7]}, "mean_stress_in_the_plane_GPa": {"r²SCAN+rVV10": -0.3, "PBEsol": -1.6, "LDA": -0.3}, "energy_over_the_stress-free_cell_meV_per_formula_unit": {"r²SCAN+rVV10": 55.8, "PBEsol": 36.6, "LDA": 55.8}}, "what_explains_them_in_r²SCAN+rVV10": {"by_element": {"Be": {"mean_bond_A": 1.675, "shortest_bond_A": 1.572, "coordination": 3.6, "largest_shift_A": 1.14, "mean_PBEsol_born_charge_along_a_b_c_e": [1.75, 1.8, 1.88]}, "Mg": {"mean_bond_A": 1.98, "shortest_bond_A": 1.899, "coordination": 4.2, "largest_shift_A": 0.94, "mean_PBEsol_born_charge_along_a_b_c_e": [2.02, 1.82, 1.8]}, "O": {"largest_shift_A": 1.22, "mean_PBEsol_born_charge_along_a_b_c_e": [-1.95, -1.81, -1.82]}}, "framework's_bonds": {"ideal": 96, "lost": 24, "new": 0}, "valence_edge": {"over_the_mean_potential_at_the_oxygen_cores_eV": 121.54, "elements'_shares": {"O": 0.97}}, "conduction_edge": {"over_the_mean_potential_at_the_oxygen_cores_eV": 125.9, "elements'_shares": {"O": 0.57, "Mg": 0.35, "Be": 0.08}}}, "changes": {"from": "rock-salt MgO with 4 Be for Mg in 16 formula units, with its cations in a quasi-random order, as a (111) film at 0% biaxial strain", "1000 over the static permittivity normal to the film": {"r²SCAN+rVV10": -22.0, "PBEsol": -31.8, "LDA": -28.9, "methods_agree_on_the_sign": "yes"}, "1000 over the mean static permittivity": {"r²SCAN+rVV10": -11.4, "PBEsol": -20.4, "LDA": -19.7, "methods_agree_on_the_sign": "yes"}, "the permittivity between fields of ±1 MV/cm normal to the film": {"r²SCAN+rVV10": 2.34, "PBEsol": 4.22, "LDA": 3.26, "methods_agree_on_the_sign": "yes"}, "the gap, in eV": {"r²SCAN+rVV10": -1.15, "PBEsol": -0.98, "LDA": -1.15, "HSE06": -1.1, "dielectric-dependent hybrid": -1.02, "methods_agree_on_the_sign": "yes"}}, "r²SCAN+rVV10_structure": {"cell_A": [[4.725, 3.898, 3.774], [4.614, 4.339, -4.718], [-4.397, 4.554, -4.251]], "fractional_positions": {"Be": "0.2912 0.9670 0.6762; 0.9592 0.0235 0.0886; 0.9865 0.8633 0.7738; 0.8040 0.5976 0.7949", "Mg": "0.9548 0.3277 0.2635; 0.2665 0.2019 0.9323; 0.9564 0.5957 0.5330; 0.4853 0.2070 0.6694; 0.2724 0.4351 0.1802; 0.2999 0.6652 0.4669; 0.4562 0.9587 0.4196; 0.7946 0.0335 0.3474; 0.8029 0.3043 0.5805; 0.4271 0.7373 0.1329; 0.4843 0.4821 0.9054; 0.7799 0.7834 0.0619", "O": "0.0086 0.0427 0.5915; 0.9261 0.4059 0.7589; 0.9387 0.5469 0.0357; 0.4323 0.9584 0.9029; 0.2450 0.9186 0.2089; 0.4673 0.4343 0.4315; 0.9571 0.8120 0.2970; 0.3013 0.4189 0.7150; 0.2827 0.1487 0.4885; 0.4573 0.1766 0.1968; 0.8376 0.0058 0.8672; 0.4867 0.7185 0.6878; 0.2545 0.6605 0.9539; 0.7711 0.5399 0.3170; 0.8031 0.2230 0.1042; 0.8091 0.8064 0.6169"}}, "notes_on_the_results": {"doubts": ["From some starts the learned potential relaxed the rock-salt cell into another structure, which it put about 11 meV per formula unit lower, so that cell is probably only metastable.", "The rock-salt cell is far from the ideal phase, since no element of its cations has a mean coordination of over 4.2.", "The dopants have one of several orientations to the film, the same at every strain. In the stress-free cell, PBEsol's permittivity is 9.59 normal to this plane, and 9.59 to 11.9 over the planes that are equivalent without dopants or distortions.", "Since the film keeps the shear of its dopants' order, lengths in its plane differ by up to 2.3% in r²SCAN+rVV10 from those of an unsheared film on that electrode, whose permittivity could differ by tens of percent."]}, "run_times": ["a search with the learned potential PET-MAD, 12 runs (8 to 32 atoms): 32 to 341 s each on 16 vCPUs (AMD EPYC).", "a search with the learned potential PET-MAD, 9 runs (32 atoms): 151 to 281 s each on 32 vCPUs (AMD EPYC, Intel Xeon).", "PBEsol relaxation in VASP, 22 runs (32 atoms): 53 to 163 s each on 32 vCPUs (AMD EPYC, Intel Xeon).", "PBEsol forces on displaced atoms in VASP, 28 runs (32 atoms): 289 to 779 s each on 32 vCPUs (AMD EPYC, Intel Xeon).", "r²SCAN+rVV10 relaxation in VASP, 2 runs (32 atoms): 549 to 1,259 s each on 32 vCPUs (AMD EPYC, Intel Xeon).", "PBEsol permittivity and Born charges by perturbation theory in VASP, 4 runs (32 atoms): 249 to 276 s each on 32 vCPUs (AMD EPYC).", "r²SCAN+rVV10 forces on displaced atoms in VASP, 18 runs (32 atoms): 244 to 831 s each on 32 vCPUs (AMD EPYC, Intel Xeon).", "r²SCAN+rVV10 relaxation under constant forces in VASP, 4 runs (32 atoms): 285 to 581 s each on 32 vCPUs (AMD EPYC, Intel Xeon).", "PBEsol relaxation under constant forces in VASP, 4 runs (32 atoms): 95 to 648 s each on 32 vCPUs (AMD EPYC).", "LDA relaxation in VASP, 2 runs (32 atoms): 110 to 129 s each on 32 vCPUs (AMD EPYC).", "LDA forces on displaced atoms in VASP, 6 runs (32 atoms): 114 to 492 s each on 32 vCPUs (AMD EPYC, Intel Xeon).", "LDA permittivity and Born charges by perturbation theory in VASP, 2 runs (32 atoms): 254 to 331 s each on 32 vCPUs (AMD EPYC).", "LDA relaxation under constant forces in VASP, 4 runs (32 atoms): 85 to 123 s each on 32 vCPUs (AMD EPYC).", "PBEsol relaxation in VASP (8 atoms): 451 s on 16 vCPUs (AMD EPYC).", "r²SCAN+rVV10 relaxation in VASP (8 atoms): 963 s on 16 vCPUs (Intel Xeon).", "LDA relaxation in VASP (8 atoms): 536 s on 16 vCPUs (AMD EPYC).", "r²SCAN+rVV10 levels on a fine mesh in VASP (32 atoms): 120 s on 32 vCPUs (Intel Xeon).", "PBEsol levels on a fine mesh in VASP, 3 runs (32 atoms): 96 to 148 s each on 32 vCPUs (AMD EPYC).", "LDA levels on a fine mesh in VASP (32 atoms): 96 s on 32 vCPUs (AMD EPYC).", "HSE06 single point in VASP, 2 runs (32 atoms): 436 to 606 s each on 32 vCPUs (AMD EPYC).", "dielectric-dependent hybrid single point in VASP (32 atoms): 603 s on 32 vCPUs (AMD EPYC).", "a relaxation with the learned potential PET-MAD (32 atoms): 47 s on 8 vCPUs (Intel Xeon)."]}